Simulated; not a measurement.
{"formula": "CaBi2Se4", "space_group": "R-3m", "property": "electric field gradients and quadrupole couplings", "method": {"name": "r²SCAN+rVV10", "program": "dft", "known_error": "In our tests on 74 crystals, 83 quadrupole couplings of various elements lay typically 10% from the measured ones, and within 25% four times in five, though small ones can be far off."}, "notes": ["The gradients are for atoms at rest. Vzz is the tensor's principal value of largest size. A coupling is the size of eQVzz/h, for the isotope's tabulated quadrupole moment Q (Stone, IAEA, INDC(NDS)-0833, 2021, and for Bi arXiv:2503.19488). A site's number counts its element's sites in the structure's order. The gradients are calculated with harder PAW data than usual, which can change the gradients at elements other than Bi by about a tenth.", "Spin–orbit coupling is left out, which can move the gradients at and beside Bi. In our tests it moved some heavy elements' by next to nothing, and Bi's in Bi₂Se₃ by over half.", "The remaining notes are on the crystal's structure and ground state.", "The ground state's two gaps alone don't show whether spin–orbit coupling has inverted the bands.", "Without spin–orbit coupling, the gap in r²SCAN+rVV10 of a compound of Pb, Bi or Po can be far wider than the real one, as it is in PbTe and Bi₂Te₃.", "With spin–orbit coupling a gap in r²SCAN+rVV10 is usually too narrow, unless the bands are inverted, so it needn't be nearer the real one than the gap without."], "values": {"sites": {"Ca": {"Vzz_1e21_V_per_m2": -0.137, "asymmetry": 0.0, "isotope": "43Ca", "quadrupole_coupling_size_MHz": 0.136, "highest_NQR_line_MHz": 0.029}, "Bi": {"Vzz_1e21_V_per_m2": 2.91, "asymmetry": 0.0, "Vzz_axis": "along c", "isotope": "209Bi", "quadrupole_coupling_size_MHz": 29.7, "highest_NQR_line_MHz": 4.95}, "Se1": {"Vzz_1e21_V_per_m2": -4.69, "asymmetry": 0.0}, "Se2": {"Vzz_1e21_V_per_m2": 5.35, "asymmetry": 0.0}}}, "structure": {"cell": {"a": 4.159, "c": 39.674}, "sites": [["Ca", "3a", 0, 0, 0], ["Bi", "6c", 0, 0, 0.4257], ["Se", "6c", 0, 0, 0.131], ["Se", "6c", 0, 0, 0.2906]], "relaxed_in": "r²SCAN+rVV10", "starting_structure": "a calculated one from the Alexandria database"}, "ground_state": {"method": "r²SCAN+rVV10", "program": "dft", "energy_above_hull_meV_per_atom": 19, "magnetic_order": "none"}, "notes_on_the_results": {"notes": ["By Löwdin's projections, Bi's p orbital along the axis of Vzz holds 0.75 electrons, and the two across it 0.77 each on average. These counts move charge from anions to cations, so they compare only between sites with like neighbours, and to about 0.03 electron. In our tests an imbalance of under 0.2 electron followed the gradient poorly."]}, "run_times": {"this_property": ["r²SCAN+rVV10 single point with electric field gradients (7 atoms, 196 k-points, 800 eV cutoff): 34 s on 4 vCPUs (AMD EPYC).", "r²SCAN+rVV10 single point (7 atoms, 196 k-points): 18 s on 4 vCPUs (AMD EPYC).", "Together these used 3.5 vCPU-minutes."]}}